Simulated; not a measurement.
{"formula": "SrAgBi2", "space_group": "P4/nmm", "property": "relaxed structure and formation energy", "method": {"name": "r²SCAN+rVV10", "program": "our DFT code"}, "notes": ["A learned potential took the relaxation's first steps, and DFT finished it. No distortion of lower symmetry was looked for, except any that an order of spins or orbitals brings, so the crystal may be unstable against one.", "The values with spin–orbit coupling rest on a further run, with no atom moved. All the others leave it out. In our tests on six compounds, our DFT code and VASP differed by 0.01 eV per atom on average in the coupling's effect on the formation energy.", "The hull is built from a list of measured and predicted phases of these elements, in the same method. Most of those were relaxed by a learned potential and then loosely by DFT, which in a few left the potential's cell as it was.", "In our tests the cohesive energies of 22 transition metals missed by 0.4 eV per atom on average, and a compound carries its elements' errors in proportion.", "Without spin–orbit coupling, which lowers free atoms of Tl, Pb, Bi and Po, the cohesive energy is too high.", "The states at the Fermi level are averaged over about 0.1 eV.", "A label such as Bi1 counts that element's sites, in the structure's order.", "The formation energy is relative to fcc Sr (ferromagnetic in r²SCAN+rVV10, unlike the real metal; the moments lower that metal by about 8 meV per Sr atom), fcc Ag and rhombohedral Bi.", "Our list of phases has no other structure of this formula, so none was compared."], "values": {"formation_energy_eV_per_atom": -0.493, "energy_above_hull_meV_per_atom": 52, "cohesive_energy_eV_per_atom": 3.04, "band_gap_eV": 0.0, "states_at_fermi_level_per_eV_per_atom": 0.54, "unenhanced_sommerfeld_coefficient_mJ_per_K2_per_mol_of_atoms": 1.28, "density_g_per_cm3": 8.77, "volume_Å3_per_atom": 29.03, "magnetic_order": "none", "formation_energy_with_spin_orbit_eV_per_atom": -0.516, "band_gap_with_spin_orbit_eV": 0.0, "states_at_fermi_level_with_spin_orbit_per_eV_per_atom": 0.56, "dimensions_of_bonding": 3, "is_polar": false, "nearest_neighbours_Å": {"Ag–Bi": 2.92, "Bi–Bi": 3.31, "Sr–Bi": 3.41}, "neighbours": {"Sr": "8 Bi (4 at 3.41 and 4 at 3.59 Å) and 4 Ag at 3.49 Å [distorted cuboctahedron]", "Ag": "4 Bi at 2.92 Å, 4 Ag at 3.31 Å and 4 Sr at 3.49 Å", "Bi1": "4 Bi at 3.31 Å and 4 Sr at 3.59 Å", "Bi2": "4 Ag at 2.92 Å and 4 Sr at 3.41 Å"}, "lowest_mixture_of_other_formulas": [{"formula": "SrBi2", "space_group": "P2_1/m", "share_of_atoms": 0.75, "formation_energy_eV_per_atom": -0.726, "structure_is_by_analogy": true}, {"formula": "Ag", "share_of_atoms": 0.25}], "energy_above_that_mixture_meV_per_atom": 52}, "structure": {"origin_choice": 2, "cell": {"a": 4.68, "c": 10.6}, "sites": [["Sr", "2c", 0.25, 0.25, 0.2437], ["Ag", "2a", 0.75, 0.25, 0], ["Bi", "2b", 0.75, 0.25, 0.5], ["Bi", "2c", 0.25, 0.25, 0.8355]], "relaxed_in": "r²SCAN+rVV10", "before_relaxation": {"source": "a calculated one from the Alexandria database", "space_group": "P4/nmm", "origin_choice": 2, "cell": {"a": 4.752, "c": 10.676}, "sites": [["Sr", "2c", 0.25, 0.25, 0.242], ["Ag", "2a", 0.75, 0.25, 0], ["Bi", "2b", 0.75, 0.25, 0.5], ["Bi", "2c", 0.25, 0.25, 0.8311]]}}, "notes_on_the_results": {"notes": ["The relaxed crystal is itself among the listed phases, one from Alexandria.", "No lower state came from starting with parallel or opposed spins."], "on_the_method": {"known_error": "On compounds with a large volume per atom in our tests, it missed measured formation enthalpies by 0.06 eV per atom and volumes by 1.7% on average. Its competing phases and elements may have used any of our builds. Put on one zero, their energies agreed within 0.13 meV per atom in nine of ten, but about one magnetic run in fifty ended in another state."}}, "run_times": {"relaxation_and_ground_state": ["The learned potential PET-MAD, first guess at the structure, which DFT may not use (8 atoms): 16 s on 4 vCPUs (AMD EPYC).", "Our DFT code, r²SCAN+rVV10 single point, 7 runs (8 atoms): from 10 s (144 k-points, light settings) to 31 s (144 k-points, spin-polarised, light settings) on 4 vCPUs (AMD EPYC), summing to 1.8 min.", "Our DFT code, r²SCAN+rVV10 single point, 3 runs (16 atoms, 72 k-points, spin-polarised, light settings): 11 to 16 s each on 16 vCPUs (AMD EPYC), summing to 42 s.", "Our DFT code, r²SCAN+rVV10 relaxation (8 atoms, 192 k-points, 5 steps): 12 s on 16 vCPUs (AMD EPYC).", "Our DFT code, r²SCAN+rVV10 single point with band energies (8 atoms, 196 k-points, bands at 121 k-points): 11 s on 16 vCPUs (AMD EPYC).", "Our DFT code, r²SCAN+rVV10 single point with density of states (8 atoms, 72 k-points, 576-point k-mesh for the density of states): 17 s on 4 vCPUs (AMD EPYC).", "Our DFT code, r²SCAN+rVV10+SOC single point with density of states (8 atoms, 72 k-points, 576-point k-mesh for the density of states): 17 s on 16 vCPUs (AMD EPYC).", "Together these used 31 vCPU-minutes."]}}